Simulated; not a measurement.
{"formula": "Y(HF)(BF4)2F", "space_group": "P2_1/m", "property": "electric field gradients and quadrupole couplings", "method": {"name": "r²SCAN", "program": "dft", "known_error": "In our tests on 74 crystals, 83 quadrupole couplings of various elements lay typically 10% from the measured ones, and within 25% four times in five, though small ones can be far off."}, "notes": ["The gradients are for atoms at rest. Vzz is the tensor's principal value of largest size. A coupling is the size of eQVzz/h, for the isotope's tabulated quadrupole moment Q (Stone, IAEA, INDC(NDS)-0833, 2021). A site's number counts its element's sites in the structure's order.", "Our tests had no ²H.", "The remaining notes are on the crystal's structure and ground state.", "The gap of a halide in r²SCAN is typically 25 to 35% too narrow, by our tests."], "caution": "Some of these results are doubtful; see the notes after them.", "structure": {"cell": {"a": 6.956, "b": 5.666, "c": 8.599, "beta": 113.27}, "sites": [["Y", "2e", 0.2281, 0.25, 0.154], ["B", "2e", 0.4226, 0.25, 0.8104], ["B", "2e", 0.7405, 0.25, 0.5506], ["H", "2e", 0.9393, 0.25, 0.3522], ["F", "2a", 0, 0, 0], ["F", "2e", 0.2743, 0.25, 0.8841], ["F", "2e", 0.3317, 0.25, 0.639], ["F", "2e", 0.5662, 0.25, 0.3974], ["F", "2e", 0.922, 0.25, 0.5197], ["F", "2e", 0.9398, 0.25, 0.2404], ["F", "4f", 0.2613, 0.5491, 0.3541], ["F", "4f", 0.4466, 0.5481, 0.13]], "relaxed_in": "r²SCAN", "starting_structure": "a guess, made by putting other elements into another crystal's structure, and relaxing or resizing it with learned potentials"}, "values": {"sites": {"Y": {"Vzz_1e21_V_per_m2": 7.7, "asymmetry": 0.13}, "B1": {"Vzz_1e21_V_per_m2": -0.65, "asymmetry": 0.35, "Vzz_axis": "towards a neighbouring F", "isotope": "11B", "quadrupole_coupling_size_MHz": 0.642, "highest_NQR_line_MHz": 0.327}, "B2": {"Vzz_1e21_V_per_m2": -0.181, "asymmetry": 0.99, "isotope": "11B", "quadrupole_coupling_size_MHz": 0.177, "highest_NQR_line_MHz": 0.102}, "H": {"Vzz_1e21_V_per_m2": 3.16, "asymmetry": 0.03, "isotope": "2H", "quadrupole_coupling_size_MHz": 0.219, "highest_NQR_line_MHz": 0.166}, "F1": {"Vzz_1e21_V_per_m2": 6.54, "asymmetry": 0.17}, "F2": {"Vzz_1e21_V_per_m2": 16.3, "asymmetry": 0.11}, "F3": {"Vzz_1e21_V_per_m2": 14.9, "asymmetry": 0.04}, "F4": {"Vzz_1e21_V_per_m2": 17.2, "asymmetry": 0.05}, "F5": {"Vzz_1e21_V_per_m2": 15.2, "asymmetry": 0.2}, "F6": {"Vzz_1e21_V_per_m2": 20.7, "asymmetry": 0.22}, "F7": {"Vzz_1e21_V_per_m2": 17.1, "asymmetry": 0.04}, "F8": {"Vzz_1e21_V_per_m2": 16.4, "asymmetry": 0.06}}}, "ground_state": {"method": "r²SCAN", "program": "dft", "energy_above_hull_meV_per_atom": 0, "magnetic_order": "none"}, "notes_on_the_results": {"notes": ["By Löwdin's projections, B1's p orbital along the axis of Vzz holds 0.51 electrons, and the two across it 0.50 each on average; B2's p orbital along the axis of Vzz holds 0.51 electrons, and the two across it 0.51 each on average. These counts move charge from anions to cations, so they compare only between sites with like neighbours, and to about 0.03 electron. In our tests an imbalance of under 0.2 electron followed the gradient poorly.", "Where the asymmetry is near 1, Vzz's sign and axis say little."]}, "run_times": {"this_property": ["r²SCAN single point with electric field gradients (28 atoms, 144 k-points): 15 s on 16 vCPUs (Intel Xeon).", "r²SCAN single point (28 atoms, 144 k-points): 21 s on 16 vCPUs (Intel Xeon).", "Together these used 9.6 vCPU-minutes."]}}